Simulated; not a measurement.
{"formula": "Cs2AgNpI6", "space_group": "P-3m1", "property": "Mössbauer parameters", "of": {"nucleus": "237Np"}, "method": {"name": "r²SCAN", "program": "dft", "known_error": "In our tests its isomer shifts missed 6 measured ones by 6 mm/s on average, of a range of 92."}, "notes": ["The parameters are for atoms at rest. They are calculated with harder PAW data than usual. Velocities are for the γ ray of 59.54 keV. They are calculated without the U, on the structure and in the magnetic order that r²SCAN+U gave. The coupling is eQVzz, for the ground level's tabulated quadrupole moment Q of +3886 mb (Stone, IAEA, INDC(NDS)-0833, 2021).", "The isomer shift is against NpAl₂, from the density at the nucleus by a straight line that is fitted to the measured shifts of 6 sites. So few sites, of which only one is in a metal, make the known error itself unsure. The one of Np(VI) was missed by 16 mm/s when it was left out of the fit. We haven't compared this nucleus's calculated couplings with measured ones.", "Spin–orbit coupling is left out, which can move the gradients at and beside Np and I. In our tests it moved some heavy elements' by next to nothing, and Bi's in Bi₂Se₃ by over half.", "The gradients are those of the magnetic state, whose order, uneven filling of the orbitals or slight distortion can give a site a gradient or an asymmetry that the structure's symmetry forbids.", "The remaining notes are on the crystal's structure and ground state.", "The ground state's moments on neptunium are the spins alone, without the orbital moments that spin–orbit coupling brings. The real moments on neptunium, and their order, may be quite different, or they may vanish.", "With spin–orbit coupling a gap in r²SCAN+U is usually too narrow, so it needn't be nearer the real one than the gap without.", "r²SCAN+U can choose the wrong magnetic order, or give one to a crystal that really has none."], "caution": "The crystal's structure or ground state is in some doubt; see the notes after the results.", "values": {"sites": {"Np": {"isomer_shift_mm_per_s": 28, "quadrupole_coupling_mm_per_s": null}}}, "structure": {"cell": {"a": 8.531, "c": 7.2}, "sites": [["Cs", "2d", "1/3", "2/3", 0.2508], ["Ag", "1a", 0, 0, 0], ["Np", "1b", 0, 0, 0.5], ["I", "6i", 0.1705, 0.8295, 0.7549]], "relaxed_in": "r²SCAN+U (U = 1 eV on Np)", "starting_structure": "a calculated one from the Alexandria database"}, "ground_state": {"method": "r²SCAN+U", "program": "dft", "energy_above_hull_meV_per_atom": 0, "magnetic_order": "ferromagnetic", "kind_of_order_is_decided_in_this_method": false}, "notes_on_the_results": {"notes": ["At Np the calculation gives a quadrupole coupling eQVzz of −14.17 mm/s, from Vzz = −7.24 along c and η = 0, with Vzz in 10²¹ V/m².", "No quadrupole coupling is given as a value, since the f shell may be partly filled, and this calculation can't be relied on for which of its orbitals are filled.", "No hyperfine field is given, since at Np it usually comes mostly from the 5f electrons' orbital moment, which needs spin–orbit coupling.", "The remaining notes are on the crystal's structure and ground state.", "The magnetic order is undecided, since the lowest states are too close to rank with confidence. The spins lie 7.2 Å or more apart and hardly couple, so they would be paramagnetic at all but the lowest temperatures.", "The electrons with a U may settle in several states, and this is the lowest that a search found in this cell."]}, "run_times": {"this_property": ["r²SCAN single point, 2 runs (10 atoms, spin-polarised): 84 s (36 k-points) and 1.8 min (5×5×5 k-mesh) on 4 vCPUs (Intel Xeon).", "r²SCAN single point with electric field gradients (10 atoms, 5×5×5 k-mesh, spin-polarised, 800 eV cutoff): 88 s on 16 vCPUs (Intel Xeon).", "Together these used 36 vCPU-minutes."]}}